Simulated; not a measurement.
{"formula": "Zn2TeSe", "space_group": "P3m1", "property": "point defect", "of": {"defect": "Se vacancy"}, "method": {"name": "DD-RSH-CAM supercell at one k-point, with the atoms held where r²SCAN+rVV10 left them after a search in PBEsol, and corrected for its size", "program": "VASP 6.6.1, with our DFT code for the band gap and the permittivities, and pydefect 0.10.1 for the correction", "known_error": "Seven anion vacancies' levels were 0.2 eV from measured ones on average."}, "notes": ["Charges from +2 to 0 were calculated, in a supercell of 48 atoms whose images lie 10.7 Å apart. There, at one mean-value k-point, away from Γ, VASP relaxed seven defect structures with PBEsol, and then, with r²SCAN+rVV10, the best at each charge that the defect held. A relaxation stops, often at its first step in the second functional, once it is predicted to gain under 4 meV more in the first or 8 meV in the second, and that gain is counted. One that runs out of steps may have up to 50 meV left. The size correction (after Kumagai and Oba) uses a static permittivity of 9.7 to 10.1 by axis.", "VASP then ran DD-RSH-CAM on four of the defect's structures and on the perfect cell, with the atoms held. Those are the states that were stable in r²SCAN or might become so, and the hybrid hasn't tested any other charge. The valence-band top is the perfect cell's highest level, moved by r²SCAN's step from its k-point to the true top, and the gap of 2.0 eV is DD-RSH-CAM's by our DFT code. These values leave out spin–orbit coupling, which narrows the ground state's gap by 0.26 eV. DD-RSH-CAM's share of exact exchange falls from 100% at short range to 14% at long range, which is the inverse of the crystal's electronic permittivity, and is half way between at 0.4 Å.", "The remaining notes are on the crystal's structure and ground state.", "Without spin–orbit coupling, a narrow gap in r²SCAN+rVV10 of a compound of Sb, Te, Hg or Tl can be too wide as well as too narrow.", "With spin–orbit coupling a gap in r²SCAN+rVV10 is usually too narrow, so it needn't be nearer the real one than the gap without."], "caution": "Some of these results are doubtful; see the notes after them.", "values": {"host_band_gap_eV": 1.97, "stable_charges": null, "transition_levels": [{"charges": "+2/0", "above_valence_band_eV": 0.77, "below_conduction_band_eV": 1.19}]}, "structure": {"cell": {"a": 4.139, "c": 6.809}, "sites": [["Zn", "1a", 0, 0, 0], ["Zn", "1b", "1/3", "2/3", 0.4679], ["Te", "1a", 0, 0, 0.613], ["Se", "1b", "1/3", "2/3", 0.1092]], "relaxed_in": "r²SCAN+rVV10", "starting_structure": "a calculated one from the Alexandria database"}, "ground_state": {"method": "r²SCAN+rVV10", "program": "our DFT code", "energy_above_hull_meV_per_atom": 36, "magnetic_order": "none"}, "notes_on_the_results": {"notes": ["The study in r²SCAN has these doubts. A separate search, for the crystal's doping limits, found this defect lower, with a formation energy at the valence-band top of 4.95 eV at a charge of −2. So which charges are stable isn't settled, nor is any level or energy that this undercuts. With the Fermi level at the conduction-band bottom, Te on Se's site and a distant vacancy of Te together cost 0.5 eV less, so there this vacancy may turn into such a pair. The hybrid ran only on its structures, so a level beside a charge of −2 isn't settled here either.", "As the Fermi level rises through the gap, the defect's charge seems to go from +2 to 0. (+2/0) lies 0.77 eV above the valence-band top and 1.19 eV below the conduction-band bottom. It takes more than one electron at once (negative U), and there the charge +1 lies 0.39 eV higher. No negative state was found to be stable in the gap.", "Counting from the valence-band top, the study from r²SCAN+rVV10's energies, in HSE06's gap of 1.5 eV, has (+2/0) at 0.53 eV. That puts (+2/0) 0.97 eV below HSE06's conduction-band bottom.", "At a charge of +2, its 4 nearest Zn (at first 2.44 to 2.50 Å away) move about 0.7 Å outwards. At a charge of 0, its 4 nearest Zn (at first 2.44 to 2.50 Å away) move by up to 0.6 Å outwards and 0.7 Å inwards.", "No run was made at a negative charge, since the search stops where PBEsol shows no level of the defect's own for more electrons, so such a state isn't ruled out.", "The remaining notes are on the crystal's structure and ground state.", "Another structure of this formula, one from Alexandria in space group I-42d, lies 22 meV per atom below the crystal."]}, "run_times": {"this_property": ["Our DFT code, r²SCAN DFPT permittivity and Born charges with their ground state (4 atoms, 288 k-points, 972-point k-mesh for the density and further k-points of its own for the field's response): 58 s on 4 vCPUs (AMD EPYC).", "Our DFT code, RPA@r²SCAN dielectric matrix at one q-point with its ground state (4 atoms, 9 k-points, 907 empty bands, 150 eV screening cutoff): 18 s on 16 vCPUs (AMD EPYC).", "Our DFT code, DD-RSH-CAM single point (4 atoms, 196 k-points): 29 s on 16 vCPUs (AMD EPYC).", "Our DFT code, r²SCAN single point, 2 runs (4 atoms): 5 s (144 k-points) and 7 s (450 k-points) on 4 vCPUs (AMD EPYC).", "Our DFT code, r²SCAN single point with band energies, 2 runs (4 atoms, 144 k-points): 5 s (bands at 4 k-points) and 9 s (bands at 82 k-points) on 4 vCPUs (AMD EPYC).", "Our DFT code, HSE06 single point (4 atoms, 196 k-points): 19 s on 16 vCPUs (AMD EPYC).", "Our DFT code, r²SCAN single point with band energies (4 atoms, 240 k-points, bands at 4 k-points): 5 s on 4 vCPUs (AMD EPYC).", "Our DFT code, r²SCAN DFPT Γ-point phonons, permittivity and Born charges with their ground state (4 atoms, 288 k-points, 972-point k-mesh for the density and further k-points of its own for the field's response): 25 s on 16 vCPUs (AMD EPYC).", "pydefect, finite-size charge corrections, 12 runs: 2 to 3 s each on 4 vCPUs (AMD EPYC), summing to 26 s.", "Its runs, timed or not, include those on the perfect crystal, and the semilocal search for the defect's structures."]}}